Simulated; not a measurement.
{"formula": "Rb3Na2CuP2", "space_group": "P6_3/mmc", "property": "Bader charges", "method": {"name": "r²SCAN+rVV10, with Bader's analysis of the density", "program": "our DFT code", "known_error": "In our tests on over 100 crystals, our DFT code's and VASP's mean charges of an element differed by 0.01 e in the median, and by about 0.3 e at most, in perchlorates, where our DFT code's match a calculation with all the electrons."}, "notes": ["A Bader charge is not an oxidation state: in a salt it's usually smaller, and in an alloy it also counts how the atoms share the space.", "Our own script averages the atoms' charges, and gives any maximum of the density on a bond between two like atoms of a non-metal or metalloid to those atoms."], "caution": "The crystal's structure or ground state is in some doubt; see the notes after the results.", "structure": {"cell": {"a": 5.338, "c": 18.992}, "sites": [["Rb", "2c", "1/3", "2/3", 0.25], ["Rb", "4f", "1/3", "2/3", 0.0504], ["Na", "4e", 0, 0, 0.1501], ["Cu", "2d", "1/3", "2/3", 0.75], ["P", "4f", "1/3", "2/3", 0.6339]], "relaxed_in": "r²SCAN+rVV10", "starting_structure": "a calculated one, made by putting other elements into a structure from the Materials Project or the Crystallography Open Database and relaxing it with the learned potential PET-OMat"}, "values": {"mean_charges_e": {"Rb": 0.68, "Na": 0.78, "Cu": -0.2, "P": -1.71}, "mean_basin_volumes_Å3": {"Rb": 30.0, "Na": 12.8, "Cu": 24.0, "P": 47.4}}, "ground_state": {"method": "r²SCAN+rVV10", "program": "our DFT code", "energy_above_hull_meV_per_atom": 18, "magnetic_order": "none"}, "notes_on_the_results": {"notes": ["The remaining notes are on the crystal's structure and ground state.", "At its size, the gap in r²SCAN+rVV10 is typically 20 to 40% too narrow, by our tests, and can be under half the real one."]}, "run_times": {"this_property": ["Our DFT code, r²SCAN+rVV10 single point with Bader charges (16 atoms, 98 k-points): 62 s on 4 vCPUs (Intel Xeon)."]}}